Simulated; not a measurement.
{"formula": "BiOCl", "space_group": "P4/nmm", "property": "doping limits", "method": {"name": "r²SCAN+rVV10 supercells of the charged native defects, at one k-point, corrected for their size, and set against HSE06's band edges", "program": "VASP 6.6.1, with our DFT code for the band edges and the permittivity, and pydefect 0.10.1 for the correction", "known_error": "Where two crystals' limits differed by 0.75 eV or more, the one with the lower value had reached the higher measured carrier density in 26 of 26 p-type pairs, mostly against three oxides, and 36 of 47 n-type ones, and in wide gaps the limits can be too hopeful by 0.7 eV or more."}, "notes": ["The limits are from vacancies of Bi, O and Cl; interstitial Bi, O and Cl; the antisites O on Bi, Cl on O, Cl on Bi, Bi on O, Bi on Cl and O on Cl. Net charges are in brackets, with any spin. With its electrons paired, each is taken at its usual charges, or, if it has none, at growing charges of both signs, up to one that is too great for it, and beyond 4 only as far as its ions' full charges lead. Unpaired electrons are tried where one of those states has a level for them. A listed state needn't be the defect's stable one anywhere in the gap, and at a high charge may include carriers that the host traps beside it. The supercell has 48 atoms, and its images lie 10.7 Å apart. There, at one mean-value k-point, away from Γ, VASP relaxed 88 defect structures with PBEsol, and then, with r²SCAN+rVV10, each defect's best at each charge that it held. A relaxation stops, often at its first step in the second functional, once it is predicted to gain under 4 meV more in the first or 8 meV in the second, and that gain is counted. One that runs out of steps may have up to 50 meV left. The size correction (after Kumagai and Oba) uses a static permittivity of 12 to 59 by axis.", "A limit is the Fermi level at which the first of these native defects costs nothing, and says nothing of whether a dopant dissolves or is shallow. The growth may be as rich in Cl as the element is at 0 K, and isn't limited by the hot gas.", "The remaining notes are on the crystal's structure and ground state.", "Without spin–orbit coupling, a wide gap in r²SCAN+rVV10 of an oxide of Bi is typically within about 10% of the measured edge of absorption.", "With spin–orbit coupling a gap in r²SCAN+rVV10 is usually too narrow, so it needn't be nearer the real one than the gap without."], "caution": "Some of these results are doubtful; see the notes after them.", "structure": {"origin_choice": 2, "cell": {"a": 3.887, "c": 7.377}, "sites": [["Bi", "2c", 0.25, 0.25, 0.17], ["O", "2a", 0.75, 0.25, 0], ["Cl", "2c", 0.25, 0.25, 0.6492]], "relaxed_in": "r²SCAN+rVV10", "starting_structure": "a measured one from the Crystallography Open Database"}, "values": {"host_band_gap_eV": 3.58, "p_type_limit_above_valence_band_eV": 0.83, "n_type_limit_below_conduction_band_eV": 0.21, "growth_for_these_limits": "the best for each doping"}, "ground_state": {"method": "r²SCAN+rVV10", "program": "our DFT code", "energy_above_hull_meV_per_atom": 0, "magnetic_order": "none"}, "notes_on_the_results": {"notes": ["Aligned by the mean electrostatic potential, HSE06's valence-band top lies 0.43 eV below r²SCAN+rVV10's, and its conduction-band bottom 0.18 eV above r²SCAN+rVV10's, whose gap is 2.96 eV with the supercell's settings. These values leave out spin–orbit coupling, which narrows the ground state's gap by 0.33 eV. The chemical potentials are bounded by the crystal's competing phases, calculated in our DFT code with r²SCAN+rVV10 at 0 K, and by O₂ at 1000 K and 1 bar, with free energies from CODATA and the NIST-JANAF tables. Any lower form of its own formula is ignored.", "p-type limit: 0.83 eV, counted from the valence-band top into the gap. With the Fermi level there, the O vacancy (2+) costs nothing. This is in the growth that favours p-type doping most, with chemical potentials, counted from the elements at 0 K, of −2.66 eV for Bi, −1.10 eV for O and −0.75 eV for Cl, in equilibrium with O₂ gas at 1000 K and 1 bar and solid BiCl₃ from our own calculations.", "In that growth, with the Fermi level at the valence-band top, the formation energies, in the order in which the donors would pin it, are −1.66 eV for the O vacancy (2+), −0.53 eV for the Cl vacancy (+), −1.32 eV for Bi on O (5+), −1.05 eV for Bi on Cl (4+), −0.24 eV for the Cl vacancy (2+, spin 1/2), −0.60 eV for Bi on Cl (5+, spin 1/2), −0.06 eV for Bi on O (4+, spin 1/2), −0.06 eV for interstitial Bi (5+), 0.04 eV for interstitial Bi (4+, spin 1/2), 0.10 eV for interstitial Bi (3+), 0.14 eV for Cl on O (+), 0.46 eV for Bi on Cl (3+, spin 1/2), 1.18 eV for Bi on O (3+), 1.10 eV for interstitial Cl (2+, spin 1/2), 3.12 eV for Cl on Bi (4+, spin 1), 0.87 eV for the O vacancy (+, spin 1/2), 2.20 eV for interstitial Bi (2+, spin 1/2), 2.37 eV for Bi on Cl (2+), 3.76 eV for Cl on Bi (3+, spin 3/2), 1.42 eV for interstitial Cl (+), 3.22 eV for Cl on Bi (2+), 4.89 eV for O on Bi (3+, spin 1), 4.40 eV for Bi on O (2+, spin 1/2), 5.66 eV for O on Bi (2+, spin 3/2), 3.54 eV for Cl on Bi (+, spin 1/2), 4.59 eV for Bi on Cl (+, spin 1/2), 5.60 eV for O on Bi (+, spin 1) and 7.24 eV for Bi on O (+). Where a defect costs more at a greater charge, by these energies it never takes that charge with the Fermi level in the gap. Around the O vacancy (2+), its 4 nearest Bi (at first 2.31 Å away) move about 0.25 Å outwards, and its 4 nearest O (at first 2.75 Å away) move about 0.1 Å inwards.", "n-type limit: 0.21 eV, counted from the conduction-band bottom into the gap. With the Fermi level there, the Bi vacancy (3−) costs nothing. This is in the growth that favours n-type doping most, with chemical potentials, counted from the elements at 0 K, of 0.00 eV for Bi, −2.87 eV for O and −1.64 eV for Cl, in equilibrium with elemental Bi and solid BiCl₃ from our own calculations.", "In that growth, with the Fermi level at the conduction-band bottom, the formation energies, in the order in which the acceptors would pin it, are −0.63 eV for the Bi vacancy (3−), 1.03 eV for Cl on Bi (4−), 3.13 eV for O on Bi (5−), 1.34 eV for Bi on Cl (2−), 2.29 eV for Bi on Cl (3−, spin 1/2), 3.38 eV for Bi on Cl (4−), 3.40 eV for O on Bi (4−, spin 1/2), 2.59 eV for Cl on Bi (3−, spin 1/2), 1.77 eV for the Cl vacancy (2−, spin 1/2), 1.00 eV for O on Cl (−), 2.21 eV for interstitial O (2−), 4.21 eV for O on Bi (3−), 2.82 eV for the Bi vacancy (2−, spin 1/2), 4.90 eV for Bi on O (3−), 1.69 eV for the Cl vacancy (−), 3.80 eV for Cl on Bi (2−), 2.25 eV for Bi on Cl (−, spin 1/2), 2.49 eV for interstitial Cl (−), 5.21 eV for Bi on O (2−, spin 1/2), 6.07 eV for O on Bi (2−, spin 1/2), 3.39 eV for interstitial O (−, spin 1/2), 4.81 eV for Bi on O (−), 6.04 eV for Cl on Bi (−, spin 1/2) and 7.61 eV for O on Bi (−). Where a defect costs more at a greater charge, by these energies it never takes that charge with the Fermi level in the gap. Around the Bi vacancy (3−), its 4 nearest O (at first 2.31 Å away) move about 0.15 Å outwards.", "HSE06 often falls short in a gap this wide. DD-RSH-CAM, a hybrid whose exact exchange follows the crystal's screening in r²SCAN, puts the band edges 4.1 eV apart, by our DFT code and without spin–orbit coupling. In oxides that is often 0.5 eV or more too wide. With its edges in place of HSE06's, the same defects would give a p-type limit of 1.11 eV and an n-type limit of 0.41 eV. In our tests on four oxides and nitrides, published n-type limits lay within about 0.2 eV of DD-RSH-CAM's, and three p-type ones between the two hybrids'.", "A hole or an electron in a wide orbital that is made of a band's own states is taken to move with that band's edge from r²SCAN to HSE06. The formation energies above include that change, which is 0.43 eV for the Cl vacancy (2+, spin 1/2), 0.43 eV for O on Bi (+, spin 1), 0.43 eV for O on Bi (3+, spin 1), 0.87 eV for O on Bi (2+, spin 3/2), 0.43 eV for Cl on Bi (4+, spin 1), 0.87 eV for Cl on Bi (3+, spin 3/2), 0.43 eV for Bi on Cl (5+, spin 1/2), 0.43 eV for the Bi vacancy (2−, spin 1/2), 0.37 eV for Bi on Cl (4−) and 0.18 eV for Bi on Cl (3−, spin 1/2)."]}, "run_times": {"this_property": ["Our DFT code, r²SCAN single point, 2 runs (6 atoms): 3 s (72 k-points) and 6 s (384 k-points) on 4 vCPUs (AMD EPYC).", "Our DFT code, r²SCAN single point with band energies, 4 runs (6 atoms, 72 k-points): from 4 s (bands at 10 k-points) to 7 s (bands at 51 k-points) on 4 vCPUs (AMD EPYC), summing to 22 s.", "Our DFT code, HSE06 single point with band energies (6 atoms, 75 k-points, bands at 4 k-points): 16 s on 16 vCPUs (AMD EPYC).", "Our DFT code, r²SCAN single point with band energies (6 atoms, 216 k-points, bands at 4 k-points): 6 s on 4 vCPUs (AMD EPYC).", "Our DFT code, r²SCAN DFPT Γ-point phonons, permittivity and Born charges with their ground state (6 atoms, 72 k-points, further k-points of its own for the field's response): 26 s on 4 vCPUs (AMD EPYC).", "Our DFT code, r²SCAN DFPT Γ-point phonons with their ground state (6 atoms, 300 k-points): 18 s on 16 vCPUs (AMD EPYC).", "pydefect, finite-size charge corrections, 143 runs: 1 to 4 s each on 4 vCPUs (AMD EPYC), summing to 5.7 min.", "Our DFT code, r²SCAN DFPT permittivity and Born charges with their ground state (6 atoms, 72 k-points, further k-points of its own for the field's response): 16 s on 4 vCPUs (AMD EPYC).", "Our DFT code, RPA@r²SCAN dielectric matrix at one q-point with its ground state (6 atoms, 4 k-points, 1,000 empty bands, 150 eV screening cutoff): 12 s on 16 vCPUs (Intel Xeon).", "Our DFT code, DD-RSH-CAM single point (6 atoms, 72 k-points): 33 s on 16 vCPUs (Intel Xeon).", "Our DFT code, DD-RSH-CAM's screened stand-in single point with band energies (6 atoms, 72 k-points, bands at 3 k-points): 30 s on 16 vCPUs (Intel Xeon).", "Its runs, timed or not, include those on the perfect crystal, and any on an element, but not those behind its hull of competing phases."]}}